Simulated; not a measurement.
{"formula": "Li5AlS4", "space_group": "P2_1/m", "property": "large polarons", "method": {"name": "r²SCAN, by Fröhlich's model and Feynman's solution of it, from the band masses, the Born charges and the vibrations at Γ", "program": "dft", "known_error": "In our tests on six simple semiconductors and halides, the electrons' coupling lay within 20% of the value that follows from measurements in five (listed by Devreese, arXiv:cond-mat/0004497) and was half of it in CuCl (whose measured phonon we took from memory), and holes, edges of d or f bands and compounds of Pb, Bi or Po weren't tested."}, "notes": ["Masses are in electron masses, at the polar phonons' energy from each band edge, and α is the Fröhlich coupling. The model leaves out short-range forces, which can trap a carrier whatever its α.", "Here k is in the reciprocal vectors of the cell that is given.", "The remaining notes are on the crystal's structure and ground state.", "The gap in r²SCAN is typically 20 to 30% too narrow, by our tests."], "caution": "Some of these results are doubtful; see the notes after them.", "values": {"electron_frohlich_coupling": 2.18, "electron_polaron_binding_meV": 102, "electron_polaron_mass_m_e": 0.8, "hole_frohlich_coupling": 3.62, "hole_polaron_binding_meV": 171, "hole_polaron_mass_m_e": null, "mean_longitudinal_polar_phonon_meV": 45}, "structure": {"cell": {"a": 6.227, "b": 7.785, "c": 6.867, "beta": 90.76}, "sites": [["Li", "2a", 0, 0, 0], ["Li", "2e", 0.0159, 0.25, 0.4642], ["Li", "2e", 0.3446, 0.25, 0.8347], ["Li", "4f", 0.354, 0.5154, 0.3343], ["Al", "2e", 0.6322, 0.25, 0.1739], ["S", "2e", 0.2687, 0.25, 0.175], ["S", "2e", 0.7522, 0.25, 0.8676], ["S", "4f", 0.243, 0.5147, 0.6697]], "relaxed_in": "r²SCAN", "starting_structure": "a calculated one from the Open Quantum Materials Database"}, "ground_state": {"method": "r²SCAN", "program": "dft", "energy_above_hull_meV_per_atom": 10, "magnetic_order": "none"}, "notes_on_the_results": {"notes": ["ε∞ is 3.98 and ε₀ is 12.0, and 1/ε∞ − 1/ε₀, as a mean over directions, is 0.168. The longitudinal polar modes that screen most lie between 24 and 64 meV.", "Electrons, at the zone-boundary point k = (0, 0, 0.5): the conductivity mass is 0.49, and α uses ⟨√m⟩² = 0.54. Summed over the polar modes, α is 2.18, and with a mean phonon of 45 meV the length √(ħ/2mω) is 12.5 Å. The polaron is bound by 102 meV, and its mass is 0.80. With the band's anisotropy, the coupling is taken to add to the polaron's mass as α = 2.45 would in a round band. By direction and band, the masses run from about 0.34 to 1.4 or more, so one mass stands for them only roughly.", "Holes, at Γ: the conductivity mass is 0.97, and α uses ⟨√m⟩² = 1.5. Summed over the polar modes, α is 3.62, and with a mean phonon of 45 meV the length √(ħ/2mω) is 7.6 Å. The polaron is bound by 171 meV, and its mass is 7.6. With the band's anisotropy, the coupling is taken to add to the polaron's mass as α = 6.19 would in a round band. By direction and band, the masses run from about 0.30 to 4.7 or more, so one mass stands for them only roughly. The polaron's mass counts as no value, since at so strong a coupling it rises steeply with any error in α, and the carrier may trap itself.", "The remaining notes are on the crystal's structure and ground state.", "The crystal lies 10 meV per atom above another structure of this formula, one built by analogy with a form of Li₅AlO₄, in space group Pmmn."]}, "run_times": {"this_property": ["r²SCAN DFPT Γ-point phonons, permittivity and Born charges with their ground state (20 atoms, 36 k-points, further k-points of its own for the field's response): 38 s on 16 vCPUs (AMD EPYC).", "r²SCAN single point with band energies, 2 runs (20 atoms, 36 k-points, bands at 105 k-points): 8 to 11 s each on 16 vCPUs (AMD EPYC).", "r²SCAN single point with band energies (20 atoms, 36 k-points, bands at 10 k-points): 8 s on 4 vCPUs (AMD EPYC).", "Together these used 16 vCPU-minutes."]}}